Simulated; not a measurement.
{"formula": "KMgCl3", "space_group": "P4/mbm", "property": "dielectric response", "method": {"name": "r²SCAN perturbation theory, at 0 K", "program": "dft", "known_error": "In our tests against measurements, in r²SCAN, electronic permittivities of main-group and closed-shell compounds were typically 4% too high (65 crystals), and static ones under 20 were 4% off (85, mostly measured at room temperature)."}, "notes": ["The indices and the reflectance, at normal incidence, hold well below the gap and above the vibrations, and the polarisability is by Clausius and Mossotti's relation. A single permittivity is a mean over directions, and the single index and the reflectance follow from the mean electronic permittivity. The principal indices are listed lowest first, and the birefringence is their spread.", "Tensors have x along a and y in the plane of a and b, and a Born tensor is that of the atom at its site's listed position, with a row for each direction of the field. An element's sites are numbered in the structure's order.", "The listed frequencies are harmonic, at Γ and transverse, with each degenerate set given once. Stability away from Γ wasn't calculated.", "The remaining notes are on the crystal's structure and ground state.", "The gap of a halide in r²SCAN is typically 25 to 35% too narrow, by our tests."], "caution": "The crystal's structure or ground state is in some doubt; see the notes after the results.", "values": {"static_permittivity": 10.2, "electronic_permittivity": 2.67, "ionic_permittivity": 7.57, "refractive_index": 1.63, "principal_refractive_indices": [1.632, 1.632, 1.635], "birefringence": 0.003, "reflectance_below_the_gap": 0.058, "electronic_polarisability_Å3_per_formula_unit": 10.3, "static_permittivity_tensor": [[11.3, 0, 0], [0, 11.3, 0], [0, 0, 8.11]], "electronic_permittivity_tensor": [[2.66, 0, 0], [0, 2.66, 0], [0, 0, 2.67]], "born_charges_e": [{"site": "K", "mean": 1.22, "tensor": [[1.2, 0.04, 0], [0.04, 1.2, 0], [0, 0, 1.27]]}, {"site": "Mg", "mean": 2.26, "tensor": [[2.26, -0.07, 0], [0.07, 2.26, 0], [0, 0, 2.28]]}, {"site": "Cl1", "mean": -1.18, "tensor": [[-0.87, 0.01, 0], [-0.01, -0.87, 0], [0, 0, -1.79]]}, {"site": "Cl2", "mean": -1.16, "tensor": [[-1.3, 0.43, 0], [0.43, -1.3, 0], [0, 0, -0.88]]}], "infrared_active_frequencies_cm-1": [47, 89, 105, 117, 122, 149, 157, 249, 278, 285], "permittivity_that_each_adds": [2.99, 0.67, 0.19, 0.21, 0.0, 1.24, 1.15, 0.36, 0.59, 0.17], "other_optical_frequencies_cm-1": [63, 87, 125, 133, 142, 171, 179, 240, 273], "highest_polar_longitudinal_frequency_cm-1": 349}, "structure": {"cell": {"a": 6.912, "c": 5.058}, "sites": [["K", "2c", 0, 0.5, 0.5], ["Mg", "2a", 0, 0, 0], ["Cl", "2b", 0, 0, 0.5], ["Cl", "4g", 0.2006, 0.7006, 0]], "relaxed_in": "r²SCAN", "starting_structure": "a calculated one from the Materials Cloud three-dimensional crystals database, as copied in the data set Massive Atomic Diversity"}, "ground_state": {"method": "r²SCAN", "program": "dft", "energy_above_hull_meV_per_atom": 13, "magnetic_order": "none"}, "notes_on_the_results": {"notes": ["Of the 7.57 that the ions add to the mean permittivity, 2.99 comes from the vibration at 47 cm⁻¹ (kinetic energy 84% K and 14% Cl), 1.24 from that at 149 cm⁻¹ (48% Cl and 47% Mg) and 1.15 from that at 157 cm⁻¹ (57% Cl and 38% Mg). The polar vibrations' mean frequency, weighted by what each adds and taken over inverse squares, is 68 cm⁻¹.", "The lowest optical vibration's kinetic energy is 84% K and 14% Cl, and the highest one's 91% Mg.", "The structure's symmetry forbids piezoelectricity.", "The remaining notes are on the crystal's structure and ground state.", "The crystal lies 13 meV per atom above another structure of this formula, one from Alexandria in space group Pnma."]}, "run_times": {"this_property": ["r²SCAN DFPT Γ-point phonons, permittivity and Born charges with their ground state (10 atoms, 48 k-points, further k-points of its own for the field's response): 19 s on 16 vCPUs (AMD EPYC)."]}}